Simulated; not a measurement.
{"formula": "Y2.25La0.75Ru", "space_group": "Pnma", "property": "random alloy", "of": {"alloy": "(Y1-xLax)3Ru", "x": 0.25}, "method": {"name": "r²SCAN on a special quasirandom cell of 64 atoms, at 0 K and without the entropy of mixing", "program": "The DFT code, and icet 4.0 for the arrangement", "known_error": "We have no test on such alloys, and in our tests on eight alloys of two metals, the mixing energy missed the measured or fitted one by 17 meV per atom on average, and by 48 in Cu–Au."}, "notes": ["Neither end member was found to have moments, and the cell was calculated without spin.", "La is spread evenly over 2 kinds of site, though real atoms may prefer one."], "caution": "Some of these results are doubtful; see the notes after them.", "values": {"mixing_energy_meV_per_atom": 9.8, "interaction_parameter_eV_per_shared_site": 0.07, "formation_energy_eV_per_atom": -0.272, "density_g_per_cm3": 6.0, "volume_Å3_per_atom": 28.06, "volume_above_vegards_law_percent": 0.6}, "structure": {"cell": {"a": 7.283, "b": 9.532, "c": 6.468}, "sites": [[{"Y": 0.75, "La": 0.25}, "4c", 0.051, 0.25, 0.139], [{"Y": 0.75, "La": 0.25}, "8d", 0.1743, 0.0687, 0.6722], ["Ru", "4c", 0.3887, 0.25, 0.9637]], "relaxed_in": "r²SCAN", "starting_structure": "one between the relaxed Y3Ru and La3Ru, both begun in the structure of Y3Ru, which is a calculated one from the Materials Project"}, "ground_state": {"method": "r²SCAN", "program": "dft", "energy_above_hull_meV_per_atom": 19}, "notes_on_the_results": {"notes": ["The cell didn't keep the structure that is given, since the atoms of one kind of site moved 0.22 Å together, so its values are those of a distorted form.", "By a learned potential, La3Ru would distort in this structure and gain 3 meV per atom. Its energy and volume leave that out, while the alloy's cell was free to distort, so the mixing energy may be too low, and the departure from Vegard's law may be the distortion's.", "Among measured and predicted phases the hull is of Y3Ru (Pnma), Y5Ru2 (C2/c) and La4Ru (I4_1/amd), and lies 9 meV per atom below the end members in this structure, from which the mixing energy is taken.", "The mixing energy takes the end members on the cell's own k-points, and would be 9.9 meV per atom with them on their usual meshes. In our tests on small cells of metals, the k-points left errors of up to 4 meV per atom in the mixing energy.", "The structure is the supercell's average, in Y3Ru's symmetry, and the atoms lie up to 0.39 Å from its sites. A learned potential took the relaxation's first steps, and DFT finished it.", "The formation energy is relative to hcp Y (ferromagnetic in r²SCAN, unlike the real metal; the moments lower that metal by about 40 meV per Y atom), double hcp La and hcp Ru."]}, "run_times": {"this_property": ["r²SCAN single point, 2 runs (16 atoms): 19 s (72 k-points, light settings) and 33 s (24 k-points, spin-polarised) on 4 vCPUs (AMD EPYC).", "r²SCAN single point, 3 runs (16 atoms): from 12 s to 13 s (both of those: 72 k-points, spin-polarised, light settings) on 16 vCPUs (AMD EPYC), summing to 38 s.", "r²SCAN relaxation (16 atoms, 96 k-points, 5 steps): 16 s on 16 vCPUs (AMD EPYC).", "r²SCAN single point with band energies (16 atoms, 120 k-points, bands at 126 k-points): 25 s on 16 vCPUs (AMD EPYC).", "The learned potential PET-MAD, first guess at the structure, which DFT may not use (16 atoms): 10 s on 4 vCPUs (Intel Xeon).", "r²SCAN single point, 4 runs (16 atoms): from 21 s (72 k-points, light settings) to 95 s (24 k-points, spin-polarised) on 4 vCPUs (AMD EPYC), summing to 3.5 min.", "r²SCAN single point, 32 runs: from 22 s (16 atoms, 200 k-points) to 4.5 min (64 atoms, 60 k-points) on 16 vCPUs (AMD EPYC), summing to 29 min.", "r²SCAN relaxation, 6 runs: from 31 s (16 atoms, 90 k-points, 8 steps) to 5.0 min (64 atoms, 3×3×3 k-mesh, 7 steps) on 16 vCPUs (AMD EPYC), summing to 9.8 min.", "r²SCAN single point with band energies (16 atoms, 96 k-points, bands at 114 k-points): 48 s on 16 vCPUs (AMD EPYC).", "The learned potential PET-MAD, relaxations of the shaken end members, with the choice of their supercell (64 atoms): 48 s on 4 vCPUs (Intel Xeon).", "icet and the learned potential PET-MAD, search for a special quasirandom structure, and its relaxation to start DFT from (64 atoms): 40 s on 4 vCPUs (Intel Xeon).", "Together these used 11 vCPU-hours.", "Its runs, timed or not, include those on its pure end members."]}}